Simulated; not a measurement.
{"formula": "NbCrPd14", "space_group": "P4/mmm", "property": "electric field gradients and quadrupole couplings", "method": {"name": "r²SCAN", "program": "our DFT code", "known_error": "In our tests on 74 crystals, none a known magnet or with a U, 83 quadrupole couplings lay typically 10% from the measured ones, but small ones can be far off, and in four salts with nearly degenerate d orbitals Fe's Mössbauer splittings were mostly 1.6 to 3 times too large."}, "notes": ["The gradients are for atoms at rest. Vzz is the tensor's principal value of largest size. A coupling is the size of eQVzz/h, for the isotope's tabulated quadrupole moment Q (Stone, IAEA, INDC(NDS)-0833, 2021). A site's number counts its element's sites in the structure's order.", "The gradients are those of the magnetic state, whose order, uneven filling of the orbitals or slight distortion can give a site a gradient or an asymmetry that the structure's symmetry forbids. Where it makes a site's atoms differ, the largest is given. An NQR line leaves out the hyperfine field of that order, which would split it.", "The remaining notes are on the crystal's structure and ground state.", "r²SCAN puts the magnetic metals Cr, Fe and Co too low in energy beside many of their compounds, so one that has been made can seem unstable, most of all where that element is among its competing phases.", "r²SCAN can give a metal moments that are too large, or that the real one lacks, and can choose the wrong order."], "caution": "Some of these results are doubtful; see the notes after them.", "values": {"sites": {"Nb": {"Vzz_1e21_V_per_m2": -2.21, "asymmetry": 0.0, "Vzz_axis": "along c", "isotope": "93Nb", "quadrupole_coupling_size_MHz": 17.1, "highest_NQR_line_MHz": 2.84}, "Cr": {"Vzz_1e21_V_per_m2": 1.97, "asymmetry": 0.0, "isotope": "53Cr", "quadrupole_coupling_size_MHz": 7.13, "highest_NQR_line_MHz": 3.56}, "Pd1": {"Vzz_1e21_V_per_m2": -3.09, "asymmetry": 0.0, "isotope": "105Pd", "quadrupole_coupling_size_MHz": 49.4, "highest_NQR_line_MHz": 14.8}, "Pd2": {"Vzz_1e21_V_per_m2": -3.14, "asymmetry": 0.0, "isotope": "105Pd", "quadrupole_coupling_size_MHz": 50.2, "highest_NQR_line_MHz": 15.1}, "Pd3": {"Vzz_1e21_V_per_m2": -0.78, "asymmetry": 0.77, "isotope": "105Pd", "quadrupole_coupling_size_MHz": 12.4, "highest_NQR_line_MHz": 3.41}, "Pd4": {"Vzz_1e21_V_per_m2": 7.53, "asymmetry": 0.72, "isotope": "105Pd", "quadrupole_coupling_size_MHz": 120, "highest_NQR_line_MHz": 33.3}, "Pd5": {"Vzz_1e21_V_per_m2": 4.24, "asymmetry": 0.82, "isotope": "105Pd", "quadrupole_coupling_size_MHz": 67.7, "highest_NQR_line_MHz": 18.4}}}, "structure": {"cell": {"a": 5.543, "c": 7.799}, "sites": [["Nb", "1a", 0, 0, 0], ["Cr", "1c", 0.5, 0.5, 0], ["Pd", "1b", 0, 0, 0.5], ["Pd", "1d", 0.5, 0.5, 0.5], ["Pd", "2e", 0, 0.5, 0.5], ["Pd", "2f", 0, 0.5, 0], ["Pd", "8r", 0.2493, 0.2493, 0.2436]], "relaxed_in": "r²SCAN", "starting_structure": "a calculated one from the Alexandria database"}, "ground_state": {"method": "r²SCAN", "program": "our DFT code", "energy_above_hull_meV_per_atom": 25, "magnetic_order": "antiferromagnetic"}, "notes_on_the_results": {"notes": ["By Löwdin's projections, Nb's d orbitals hold 3.91 electrons, and dxy + dx²−y² − (dxz + dyz)/2 − dz² is −0.05, with z along the axis of Vzz. These counts move charge from anions to cations, so they compare only between sites with like neighbours, and to about 0.03 electron. A positive imbalance makes Vzz more positive, but uneven p orbitals, which aren't counted, often outweigh it.", "The gradient at Pd1, Pd2, Pd3, Pd4 and Pd5 is what is left of large parts that cancel. In our repeats of gradients over 0.3 × 10²¹ V/m² that passed our other checks, our DFT code's and VASP's sizes differed by over a quarter at 3 of 36 sites of Pd and 12 of 55 of Pt.", "At Cr, Pd1, Pd2, Pd3, Pd4 and Pd5, a coarser mesh of k-points may change the gradient by up to a quarter, or by 0.04 × 10²¹ V/m² where it is small.", "Where the asymmetry is near 1, Vzz's sign and axis say little."]}, "run_times": {"this_property": ["Our DFT code, r²SCAN single point with electric field gradients, 2 runs (32 atoms, spin-polarised): 34 s (128 k-points) and 83 s (200 k-points) on 16 vCPUs.", "Our DFT code, r²SCAN single point (32 atoms, 324 k-points, spin-polarised): 2.8 min on 16 vCPUs (Intel Xeon).", "Together these used 75 vCPU-minutes."]}}